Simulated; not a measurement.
{"formula": "Na3Mg2US6", "space_group": "C2/m", "property": "magnetic ordering temperature, exchange couplings and magnons", "method": {"name": "r²SCAN fit to collinear orders' energies, with a classical Monte Carlo", "program": "The DFT code and UppASD 6.0.2", "known_error": "Our tests had too few crystals with such spins to give its error."}, "notes": ["These values belong to the calculated collinear order, which may well not be the real one, and another order would have others.", "The couplings are from the energies of collinear orders, with the relaxed crystal held. 10 runs were made, in cells of up to 24 atoms. The k-meshes have 18 to 24 points.", "The Curie–Weiss temperature is much rougher than an ordering temperature, and can have the wrong sign where couplings compete.", "With the same couplings, quantum spins S would have mean-field and Curie–Weiss temperatures (S + 1)/S times as large as these classical ones.", "The remaining notes are on the crystal's structure and ground state.", "A partly filled 5f shell has several states in r²SCAN, and a calculation can end in one that is up to 0.1 eV per atom above the lowest, with another gap and another ranking of the magnetic orders.", "The ground state's moments on uranium are the spins alone, without the orbital moments that spin–orbit coupling brings. The real moments on uranium, and their order, may be quite different, or they may vanish.", "r²SCAN puts the filled 5f levels of uranium too high and the empty ones too low, so the real gap may be much wider than r²SCAN's.", "With spin–orbit coupling a gap in r²SCAN is usually too narrow, so it needn't be nearer the real one than the gap without.", "r²SCAN can choose the wrong magnetic order, or give one to a crystal that really has none."], "caution": "Some of these results are doubtful; see the notes after them.", "values": {"neel_temperature_K": null}, "structure": {"cell": {"a": 6.594, "b": 11.422, "c": 6.957, "beta": 108.4}, "sites": [["Na", "2a", 0, 0, 0], ["Na", "4g", 0, 0.3323, 0], ["Mg", "4h", 0, 0.1666, 0.5], ["U", "2d", 0, 0.5, 0.5], ["S", "4i", 0.2414, 0, 0.72], ["S", "8j", 0.2395, 0.3338, 0.7207]], "relaxed_in": "r²SCAN", "starting_structure": "a calculated one from the Alexandria database"}, "ground_state": {"method": "r²SCAN", "program": "dft", "energy_above_hull_meV_per_atom": 0, "magnetic_order": "antiferromagnetic", "kind_of_order_is_decided_in_this_method": false}, "notes_on_the_results": {"notes": ["Because of the f moments of U, none of the figures below is given as a value.", "They are fitted to E = −Σ J e·e over pairs of unit vectors, so a positive J favours parallel spins. There are 5 couplings, out to 8.8 Å, which take in those of longer bonds. They have as many terms as there are energies, so nothing tests the fit. The spins are U 1.0 μB, by the orders' net moments. Spin–orbit coupling is left out, and the functional describes the f moments of U badly, so what follows may be far from the truth.", "The chief couplings in meV, each with the first atom's number of such neighbours and how their spins lie: U–U −0.02 (4 at 6.59 Å, parallel), −0.01 (2 at 6.59 Å, parallel), +0.03 (2 at 6.96 Å, opposed), −0.13 (2 at 7.93 Å, opposed), −0.04 (4 at 8.80 Å, opposed).", "All of one atom's couplings add up to: U +0.25 meV. In such a sum each counts as positive where it favours this order. In the model, parallel spins lie 0.35 meV per spin above this order, with the structure held.", "Cooled in UppASD, the model ends in a spiral or canted state, 0.05 meV per spin below this order. That gain is 29.4% of the cooled state's energy. In that state the U–U pairs at 6.59 Å that are parallel in this order have a mean cosine of −0.33, and the U–U pairs at 6.96 Å that are opposed in this order have a mean cosine of +0.87.", "In a classical Monte Carlo (UppASD) the cooled state orders at 0.72 K, against 1.4 K in mean field. That state isn't the collinear order that was calculated. The Curie–Weiss temperature is −1.7 K for these classical spins.", "The remaining notes are on the crystal's structure and ground state.", "The magnetic order is undecided, since the lowest states are too close to rank with confidence.", "The gap depends on the order: in r²SCAN and on the same k-points, another state, with a net moment of 1.0 μB per formula unit, has a gap that is 0.07 eV narrower."]}, "run_times": {"this_property": ["r²SCAN single point, 8 runs (24 atoms, spin-polarised): from 8 s (24 k-points) to 22 s (18 k-points) on 16 vCPUs, summing to 89 s.", "r²SCAN single point, 2 runs (24 atoms, 18 k-points, spin-polarised): 26 to 27 s each on 4 vCPUs (Intel Xeon).", "UppASD, classical Heisenberg Monte Carlo temperature scan with the model's ground state (2 spins and 14 couplings per cell, supercells of some thousands of spins): 23 s on 16 vCPUs (AMD EPYC).", "Together these used 33 vCPU-minutes."]}}